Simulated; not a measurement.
{"formula": "NaBa4Sb3O12", "space_group": "Im-3m", "property": "point defect", "of": {"defect": "La on Ba's site"}, "method": {"name": "r²SCAN supercell at one k-point, searched from several starting structures in PBEsol, relaxed in VASP, given its energies by single points in our DFT code, corrected for its size, and set against HSE06's band edges", "program": "VASP 6.6.1 for the supercells' structures, with our DFT code for their energies, our DFT code for the band edges and the permittivity, and pydefect 0.10.1 for the correction", "known_error": "Twenty donors' levels were 0.15 eV from measured ones on average, but the seven deeper than 0.1 eV were 0.4 off and the worst 1.4; formation energies were 0.5 eV off for Schottky and Frenkel pairs, nearly all in halides, and a like calculation of neutral oxygen vacancies was 0.8 eV off. All those tests but the oxygen vacancies' had VASP's energies for the supercells, and not our DFT code's. The cells weren't relaxed again in our DFT code, which would usually change the energies only slightly."}, "notes": ["Charges from +1 to −1 were calculated, in a supercell of 80 atoms whose images lie 11.7 Å apart. There, at one mean-value k-point, away from Γ, VASP relaxed ten defect structures with PBEsol, and then, with r²SCAN, the best at each charge that the defect held. A relaxation stops, often at its first step in the second functional, once it is predicted to gain under 4 meV more in the first or 8 meV in the second, and that gain is counted. One that runs out of steps may have up to 50 meV left. The size correction (after Kumagai and Oba) uses a static permittivity of 23.", "The remaining notes are on the crystal's structure and ground state.", "The gap in r²SCAN is typically 20 to 30% too narrow, by our tests."], "caution": "Some of these results are doubtful; see the notes after them.", "structure": {"cell": {"a": 8.3}, "sites": [["Na", "2a", 0, 0, 0], ["Ba", "8c", 0.25, 0.25, 0.25], ["Sb", "6b", 0, 0.5, 0.5], ["O", "12d", 0.25, 0, 0.5], ["O", "12e", 0.2724, 0, 0]], "relaxed_in": "r²SCAN", "starting_structure": "a measured one from the Crystallography Open Database"}, "values": {"host_band_gap_eV": 3.58, "stable_charges": [1, 0], "further_charges_may_be_stable": true, "transition_levels": [{"charges": "+1/0", "above_valence_band_eV": 3.57, "below_conduction_band_eV": 0.01, "kind": "shallow donor"}], "formation_energy_with_fermi_level_at_valence_band_top_eV": {"+1": -2.21, "0": 1.37}, "formation_energy_with_fermi_level_in_mid_gap_eV": -0.41, "growth_for_these_energies": {"favours_the_defect": "most", "chemical_potentials_from_elements_at_0_K_eV": {"La": -5.94, "Ba": -4.1}, "in_equilibrium_with": ["solid Ba₂Sb₂O₅ from the Materials Project", "solid La₃SbO₇ from the Materials Project", "solid La₃Sb₅O₁₂ from the Materials Project", "solid NaLa₂SbO₆ from our own calculations"]}}, "ground_state": {"method": "r²SCAN", "program": "our DFT code", "energy_above_hull_meV_per_atom": 0, "magnetic_order": "none"}, "notes_on_the_results": {"notes": ["Aligned by the mean electrostatic potential, HSE06's valence-band top lies 0.83 eV below r²SCAN's, and its conduction-band bottom 0.29 eV above r²SCAN's, whose gap is 2.46 eV with the supercell's settings. These values leave out spin–orbit coupling, which hardly changes the ground state's gap. Unless it is said below, a deep level stays put while those edges move, so its depth changes by that edge's shift.", "The formation energies and levels are from single points in our DFT code with r²SCAN, at the same k-point, on the structures that VASP relaxed: the perfect cell's and the defect's at a charge of +1. The elements' energies are our DFT code's too, as the chemical potentials are. The structures, the spins, the orbitals that decide which states count and the band masses are VASP's. So are r²SCAN's own gap and band edges above.", "The level (+1/0) is shallow: no deeper state of its electron was found by a search that began in PBEsol, and a hydrogen-like model with a calculated band mass of 0.37 free-electron masses binds it by under 0.01 eV.", "At a charge of +1, it has 12 O at 2.74 to 2.86 Å, where Ba had 12 O at 2.94 Å.", "Where La has a partly filled d or f shell, its levels are less sure, since r²SCAN misplaces such a shell. At a charge of −1 the extra electrons spread widely from each of the search's usual starting structures that settled in PBEsol, whose conduction band lies too low. So four distorted starting structures were relaxed again at a k-point where that band lies 0.58 eV higher. None gave a settled structure with those electrons localised in the gap. A DX centre isn't ruled out.", "O₂ is taken as no richer than at 1000 K and 1 bar, and all else is at 0 K. With the Fermi level less than 2.21 eV above the valence-band top its energy is below zero, so it would form until it had pushed the Fermi level back.", "Only the nearest neighbours are listed, so longer bonds may be left out. HSE06 often makes so wide a gap too narrow, by a few tenths of an eV or, in the widest, by over 2 eV, so levels may lie further from one edge or both than is given, and one just inside the true gap may be missed. The edges' error also passes into the formation energies of charged states, and of those with a shallow or localised carrier."]}, "run_times": {"this_property": ["Our DFT code, r²SCAN single point (20 atoms, 32 k-points): 13 s on 4 vCPUs (Intel Xeon).", "Our DFT code, HSE06 single point (20 atoms, 32 k-points): 36 s on 16 vCPUs (Intel Xeon).", "Our DFT code, r²SCAN single point with band energies (20 atoms, 4×4×4 k-mesh, bands at 4 k-points): 13 s on 4 vCPUs (Intel Xeon).", "Our DFT code, r²SCAN DFPT Γ-point phonons, permittivity and Born charges with their ground state (20 atoms, 4×4×4 k-mesh, further k-points of its own for the field's response): 60 s on 16 vCPUs (Intel Xeon).", "pydefect, finite-size charge corrections, 10 runs: 2 to 3 s each on 4 vCPUs (Intel Xeon), summing to 21 s.", "Our DFT code, r²SCAN single point, 2 runs (80 atoms, 1 k-point): 23 s and 74 s (charged cell) on 4 vCPUs (Intel Xeon).", "Its runs, timed or not, include those on the perfect crystal, and any on an element, but not those behind its hull of competing phases."]}}